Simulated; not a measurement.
{"material": "amorphous Y₀.₆Zn₀.₄O₁.₃ on GaN", "family": "amorphous insulators on GaN and silicon carbide", "design": {"channel": "GaN", "host": "Y", "guest": "Zn", "share": 0.4, "nitrogen": 0}, "what": "one cell of amorphous Y₀.₆Zn₀.₄O₁.₃", "formula": "Y28Zn19O61", "method": "Quenched from the melt with the learned potential PET-MAD, which also gave the vibrations, and relaxed with its cell in r²SCAN (our DFT code). The gap with vibrations is from one snapshot, so its difference from the gap at rest is noisy. A gap is at Γ. It passes over one filled level for every 20 anions, and up to as many empty ones that are spread over fewer than ten atoms. The optical permittivity is from r²SCAN in VASP.", "check_against_measurements": {"summary": "Barriers for holes were compared with 18 photoemission values from three groups, mostly of simple oxides on GaN. A change of insulator within one group's values was 0.63 eV off, against 1.03 eV for predicting no change, but among the metal oxides alone it was hardly better than predicting no change. Barriers for electrons failed the same check (1.6 eV off, no better than no change), and oxynitrides, the interface's own dipole and the other properties are unchecked.", "properties": {"barrier for holes": {"bar": "missed, with an error in a change of 0.63 eV, where 0.5 was allowed and predicting no change gives 1.03", "least_change_taken_as_resolved": "0.65 eV"}}, "failed": {"barrier for electrons": "an error in a change of 1.63 eV, against a bar of 0.50 and 1.60 for predicting no change"}}, "known_limit": "Against 12 measured cases on GaN and SiC, ten of this method's conduction edges were within about 0.8 eV, as often high as low. MgO's was about 3 eV too low, and that of an oxide of Al and Ti 1.5 eV too high. So a change in the barrier for electrons between insulators was no better than predicting none.", "caveats": ["By our own rule, a cell is partly crystallised if its cations' strongest Bragg peak is over half a perfect crystal's. Glassy ones have 0.15 to 0.4 of it, and some lie between.", "The hybrid's gaps of these glasses can miss those of real films by about 2 eV either way. Silica's is 9.9 eV against a measured 8.9 (Afanas'ev and Stesmans, 2000), and MgO's barriers on GaN are 2.3 eV for holes and 0.1 for electrons, against a measured 1.2 and 2.8 (Supardan and colleagues, 2019)."], "quench_ps": 13.8, "partly_crystallised": false, "density_g_cm3": 5.063, "optical_permittivity_zz": 3.772, "gap_ev": {"r2scan": 3.003, "hse06": 4.131, "dielectric_dependent_pbe0": 5.006, "dielectric_dependent_pbe0_with_vibrations": 4.854}, "cations": {"Y": {"anions_around": 6.107, "median_bond_angstrom": 2.281}, "Zn": {"anions_around": 3.895, "median_bond_angstrom": 1.969}}, "largest_force_left_ev_angstrom": 0.014, "structure_from_learned_potential": {"lattice_angstrom": [[11.545, 0.0, 0.0], [0.0, 11.545, 0.0], [0.0, 0.0, 11.545]], "sites_fractional": [["Zn", 0.5874, 0.1741, 0.0352], ["O", 0.0672, 0.5535, 0.0465], ["O", 0.7561, 0.1514, 0.0593], ["Y", 0.0915, 0.0742, 0.9243], ["Y", 0.0981, 0.9505, 0.5731], ["Zn", 0.7657, 0.9638, 0.5953], ["O", 0.1687, 0.3448, 0.3429], ["Y", 0.2687, 0.413, 0.7138], ["Y", 0.0755, 0.4285, 0.1888], ["O", 0.5533, 0.1125, 0.1907], ["Y", 0.8073, 0.2319, 0.4272], ["O", 0.4943, 0.9367, 0.4014], ["Zn", 0.994, 0.3368, 0.9353], ["Y", 0.6268, 0.6328, 0.8], ["Y", 0.6373, 0.7501, 0.1123], ["Y", 0.3826, 0.6908, 0.226], ["Zn", 0.8991, 0.6372, 0.2248], ["Zn", 0.9025, 0.7541, 0.5367], ["Y", 0.504, 0.2747, 0.2837], ["O", 0.6549, 0.2183, 0.7827], ["O", 0.2742, 0.3856, 0.913], ["O", 0.3095, 0.7159, 0.4407], ["O", 0.0004, 0.5543, 0.3209], ["Y", 0.8924, 0.5686, 0.9558], ["O", 0.2271, 0.8099, 0.2296], ["O", 0.221, 0.5958, 0.7746], ["Y", 0.355, 0.6889, 0.6315], ["O", 0.9007, 0.3846, 0.0729], ["O", 0.0907, 0.2519, 0.0615], ["O", 0.4666, 0.8521, 0.1394], ["O", 0.2898, 0.1334, 0.9424], ["O", 0.6185, 0.2507, 0.4785], ["O", 0.4598, 0.5682, 0.8567], ["O", 0.9409, 0.314, 0.3099], ["Y", 0.4359, 0.1891, 0.8298], ["O", 0.5154, 0.592, 0.124], ["Zn", 0.2637, 0.2601, 0.0502], ["O", 0.6674, 0.781, 0.9212], ["O", 0.9226, 0.9878, 0.945], ["Y", 0.0338, 0.4216, 0.4608], ["O", 0.7345, 0.8782, 0.218], ["Zn", 0.1894, 0.5309, 0.9335], ["O", 0.9532, 0.8441, 0.6759], ["Zn", 0.7026, 0.0369, 0.1863], ["Y", 0.9078, 0.9209, 0.3066], ["Zn", 0.3723, 0.7, 0.9001], ["O", 0.3039, 0.0601, 0.2039], ["Zn", 0.3409, 0.8712, 0.425], ["O", 0.9756, 0.4609, 0.8213], ["Y", 0.5524, 0.9226, 0.7723], ["O", 0.5257, 0.7516, 0.6857], ["O", 0.3623, 0.3426, 0.1608], ["Y", 0.7937, 0.1132, 0.8768], ["O", 0.6555, 0.47, 0.6813], ["O", 0.5756, 0.6968, 0.3115], ["Zn", 0.5869, 0.5334, 0.2783], ["O", 0.7117, 0.4866, 0.9319], ["O", 0.8908, 0.3479, 0.5581], ["O", 0.9938, 0.7728, 0.2064], ["O", 0.0057, 0.7294, 0.9082], ["O", 0.6006, 0.0191, 0.6027], ["O", 0.3744, 0.8568, 0.8644], ["Y", 0.0614, 0.6894, 0.7298], ["O", 0.2314, 0.5638, 0.2549], ["O", 0.3998, 0.0364, 0.7147], ["O", 0.2896, 0.6448, 0.0317], ["Zn", 0.4512, 0.9892, 0.2505], ["O", 0.9568, 0.2041, 0.8405], ["Y", 0.3702, 0.9718, 0.0201], ["Y", 0.4383, 0.0901, 0.5342], ["Y", 0.9204, 0.1954, 0.1645], ["Zn", 0.6339, 0.8332, 0.3856], ["O", 0.415, 0.2848, 0.6677], ["O", 0.8322, 0.1229, 0.5877], ["Y", 0.008, 0.2068, 0.6517], ["Zn", 0.6705, 0.172, 0.6269], ["O", 0.7826, 0.852, 0.4677], ["Y", 0.8504, 0.4882, 0.6799], ["O", 0.0414, 0.0518, 0.2356], ["Y", 0.4314, 0.4647, 0.0158], ["O", 0.0598, 0.1212, 0.4938], ["O", 0.6566, 0.387, 0.2298], ["O", 0.369, 0.5117, 0.5947], ["Y", 0.1223, 0.7467, 0.0609], ["Zn", 0.1687, 0.9623, 0.1852], ["O", 0.469, 0.4482, 0.3736], ["Y", 0.5165, 0.403, 0.5582], ["O", 0.2655, 0.0033, 0.4805], ["O", 0.3755, 0.2109, 0.4047], ["Zn", 0.7375, 0.4354, 0.0975], ["O", 0.2044, 0.8117, 0.6649], ["O", 0.1245, 0.3525, 0.6163], ["O", 0.8242, 0.6494, 0.779], ["O", 0.7434, 0.9652, 0.7693], ["Zn", 0.2684, 0.9429, 0.7573], ["O", 0.973, 0.5987, 0.5727], ["O", 0.7829, 0.6148, 0.1208], ["O", 0.0245, 0.8362, 0.4382], ["Y", 0.1295, 0.7013, 0.3513], ["Y", 0.1983, 0.1515, 0.3602], ["Y", 0.8522, 0.8375, 0.8493], ["O", 0.5265, 0.3099, 0.9591], ["O", 0.5301, 0.0488, 0.9297], ["O", 0.1774, 0.925, 0.0138], ["Zn", 0.3109, 0.4313, 0.3211], ["O", 0.816, 0.0963, 0.2983], ["O", 0.1282, 0.0503, 0.7403], ["Zn", 0.645, 0.3708, 0.8392]]}, "structure_after_r2scan": {"lattice_angstrom": [[11.368, -0.072, -0.202], [-0.072, 11.708, 0.013], [-0.202, 0.013, 11.605]], "sites_fractional": [["Zn", 0.5918, 0.1698, 0.0345], ["O", 0.0593, 0.5595, 0.0548], ["O", 0.7618, 0.1428, 0.0559], ["Y", 0.0945, 0.0746, 0.9245], ["Y", 0.088, 0.9593, 0.5713], ["Zn", 0.774, 0.9587, 0.6005], ["O", 0.1761, 0.3516, 0.3485], ["Y", 0.2844, 0.4341, 0.7363], ["Y", 0.0728, 0.4293, 0.1933], ["O", 0.5581, 0.1151, 0.1912], ["Y", 0.8327, 0.2141, 0.4395], ["O", 0.4835, 0.9238, 0.3951], ["Zn", 0.9921, 0.3349, 0.9421], ["Y", 0.6182, 0.6244, 0.7971], ["Y", 0.6354, 0.7481, 0.1067], ["Y", 0.3775, 0.6964, 0.2177], ["Zn", 0.8951, 0.6308, 0.2252], ["Zn", 0.9009, 0.7533, 0.532], ["Y", 0.5087, 0.2707, 0.2899], ["O", 0.6556, 0.2122, 0.7765], ["O", 0.2724, 0.3988, 0.9346], ["O", 0.3035, 0.7193, 0.4355], ["O", 0.9977, 0.5489, 0.3253], ["Y", 0.8879, 0.5663, 0.9505], ["O", 0.2257, 0.8219, 0.2399], ["O", 0.222, 0.6111, 0.7883], ["Y", 0.3538, 0.6984, 0.6159], ["O", 0.8986, 0.3806, 0.0769], ["O", 0.091, 0.2515, 0.0704], ["O", 0.4675, 0.8567, 0.1373], ["O", 0.2934, 0.1359, 0.9438], ["O", 0.6382, 0.2543, 0.4747], ["O", 0.4531, 0.5592, 0.8634], ["O", 0.9469, 0.3087, 0.3145], ["Y", 0.4381, 0.1793, 0.8238], ["O", 0.5062, 0.6008, 0.1188], ["Zn", 0.2652, 0.2613, 0.0517], ["O", 0.6651, 0.7743, 0.9163], ["O", 0.9262, 0.9822, 0.9409], ["Y", 0.0453, 0.4214, 0.4686], ["O", 0.7346, 0.8765, 0.2113], ["Zn", 0.1931, 0.5402, 0.9577], ["O", 0.9443, 0.8471, 0.6725], ["Zn", 0.7043, 0.0335, 0.1832], ["Y", 0.907, 0.9172, 0.3028], ["Zn", 0.3588, 0.6927, 0.8903], ["O", 0.3084, 0.069, 0.2132], ["Zn", 0.3116, 0.8765, 0.3911], ["O", 0.9619, 0.4513, 0.8244], ["Y", 0.5527, 0.9164, 0.7725], ["O", 0.5249, 0.7509, 0.6842], ["O", 0.3649, 0.3419, 0.1664], ["Y", 0.7968, 0.1085, 0.8723], ["O", 0.6526, 0.466, 0.6788], ["O", 0.577, 0.6954, 0.3062], ["Zn", 0.5801, 0.5353, 0.2722], ["O", 0.702, 0.4827, 0.9278], ["O", 0.9028, 0.347, 0.5632], ["O", 0.9892, 0.7686, 0.2097], ["O", 0.0038, 0.7284, 0.9053], ["O", 0.6068, 0.0136, 0.5962], ["O", 0.3737, 0.854, 0.8616], ["Y", 0.0616, 0.6976, 0.7287], ["O", 0.2293, 0.5676, 0.251], ["O", 0.4015, 0.0312, 0.7054], ["O", 0.2799, 0.6732, 0.0349], ["Zn", 0.457, 0.9903, 0.2455], ["O", 0.9635, 0.202, 0.8465], ["Y", 0.3738, 0.9676, 0.0129], ["Y", 0.4388, 0.064, 0.5226], ["Y", 0.9219, 0.1929, 0.1683], ["Zn", 0.6298, 0.8294, 0.385], ["O", 0.4155, 0.3041, 0.6907], ["O", 0.8439, 0.1176, 0.607], ["Y", 0.0228, 0.2177, 0.6645], ["Zn", 0.6742, 0.1679, 0.621], ["O", 0.7811, 0.8542, 0.4647], ["Y", 0.8483, 0.4883, 0.6743], ["O", 0.043, 0.0515, 0.2408], ["Y", 0.4538, 0.4498, 0.0236], ["O", 0.0556, 0.1384, 0.4965], ["O", 0.6242, 0.3939, 0.1954], ["O", 0.3763, 0.5214, 0.6011], ["Y", 0.1113, 0.7567, 0.0623], ["Zn", 0.1727, 0.9736, 0.1827], ["O", 0.4758, 0.4457, 0.3746], ["Y", 0.5092, 0.3941, 0.5577], ["O", 0.2525, 0.0022, 0.4729], ["O", 0.3848, 0.2108, 0.4206], ["Zn", 0.7384, 0.433, 0.0918], ["O", 0.1982, 0.8164, 0.6568], ["O", 0.1379, 0.3649, 0.6316], ["O", 0.82, 0.6452, 0.7761], ["O", 0.7409, 0.961, 0.7715], ["Zn", 0.2679, 0.94, 0.7535], ["O", 0.9744, 0.6027, 0.5731], ["O", 0.7803, 0.6116, 0.1133], ["O", 0.0239, 0.8361, 0.438], ["Y", 0.1234, 0.6995, 0.3513], ["Y", 0.198, 0.1593, 0.3633], ["Y", 0.8474, 0.8326, 0.8483], ["O", 0.5292, 0.2977, 0.9519], ["O", 0.5345, 0.0416, 0.9281], ["O", 0.1783, 0.9292, 0.0178], ["Zn", 0.3167, 0.438, 0.3121], ["O", 0.8191, 0.0917, 0.2996], ["O", 0.131, 0.0512, 0.7409], ["Zn", 0.6423, 0.3639, 0.8294]]}, "run_times": ["r²SCAN and HSE06 on the channel's crystal in our DFT code (4 atoms): 11 s on 16 vCPUs (Intel Xeon).", "melt, quench and vibrations of the glass with PET-MAD, 6 runs (108 atoms): 1,004 to 2,085 s each on 4 vCPUs (AMD EPYC, Intel Xeon).", "r²SCAN relaxation of the glass in our DFT code, 6 runs (108 atoms): 96 to 757 s each on 16 vCPUs (AMD EPYC, Intel Xeon).", "levels of the glass in our DFT code, once with HSE06 and twice with dielectric-dependent PBE0, 6 runs (108 atoms): 250 to 491 s each on 16 vCPUs (AMD EPYC, Intel Xeon).", "melt and quench of the insulator on the channel with PET-MAD, 10 runs (292 atoms): 1,093 to 6,778 s each on 16 vCPUs (AMD EPYC, Intel Xeon).", "r²SCAN relaxation of the stack in our DFT code, 10 runs (382 atoms): 289 to 1,125 s each on 16 vCPUs (AMD EPYC, Intel Xeon)."]}